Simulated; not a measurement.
{"formula": "CuInTe2", "space_group": "I-42d", "property": "formation and cohesive energy", "units": {"formation energy": "eV per atom", "cohesive energy": "eV per atom"}, "notes": ["The measured volume is a single paper's, mostly at room temperature, and other papers' can differ from it by 1 or 2%.", "These energies are for 0 K, without zero-point motion, and without spin–orbit coupling unless their method names it.", "The starting structure is a measured one from the Crystallography Open Database, with 8 atoms in the primitive cell.", "A method without structure_from relaxed the crystal itself. Its time sums all of its runs on this crystal, with any search of magnetic orders. A method with structure_from starts from that ground state, whose runs its time leaves out, and so does one with relaxed_again_from, which then relaxes the crystal by its own method. Runs on elements and free atoms, which many crystals share, are mostly left out too. Machines differ, so like runs' times can differ severalfold. K-points are counted before symmetry."], "calculated": {"the local density approximation": [{"method": "LDA", "program": "our DFT code", "notes": ["Its PAW files were made for PBE, and in tests two programs' LDA formation energies typically differed by 0.01 eV per atom, and by 0.02 in oxides."], "values": {"formation energy": -0.214}, "volume_above_measured_percent": -2.4, "vCPU_hours": 0.22, "longest_run": "Our DFT code, LDA relaxation (8 atoms, 200 k-points, 5 steps): 63 s on 4 vCPUs (Intel Xeon)"}], "GGAs": [{"method": "AM05", "program": "VASP 6.6.1", "values": {"formation energy": -0.235}, "volume_above_measured_percent": 1.8}, {"method": "BLYP", "program": "our DFT code", "values": {"formation energy": -0.351}, "volume_above_measured_percent": 14.5, "vCPU_hours": 0.32, "longest_run": "Our DFT code, BLYP relaxation (8 atoms, 147 k-points, 7 steps): 68 s on 4 vCPUs (Intel Xeon)"}, {"method": "PBE", "program": "VASP 6.6.1", "values": {"formation energy": -0.274}, "volume_above_measured_percent": 6.7}, {"method": "PBE", "program": "our DFT code", "values": {"formation energy": -0.272}, "volume_above_measured_percent": 6.6, "vCPU_hours": 0.32, "longest_run": "Our DFT code, PBE relaxation (8 atoms, 147 k-points, 5 steps): 76 s on 4 vCPUs (Intel Xeon)"}, {"method": "PBEsol", "program": "our DFT code", "values": {"formation energy": -0.219}, "volume_above_measured_percent": 0.8, "vCPU_hours": 0.31, "longest_run": "Our DFT code, PBEsol relaxation (8 atoms, 147 k-points, 5 steps): 43 s on 4 vCPUs (Intel Xeon)"}, {"method": "PBEsol", "program": "VASP 6.6.1", "values": {"formation energy": -0.221}, "volume_above_measured_percent": 0.8}, {"method": "revPBE", "program": "our DFT code", "values": {"formation energy": -0.295}, "volume_above_measured_percent": 9.8, "vCPU_hours": 0.35, "longest_run": "Our DFT code, revPBE single point with band energies (8 atoms, 200 k-points, bands at 99 k-points): 42 s on 4 vCPUs (Intel Xeon)"}, {"method": "RPBE", "program": "our DFT code", "values": {"formation energy": -0.292}, "volume_above_measured_percent": 11.0, "vCPU_hours": 0.32, "longest_run": "Our DFT code, RPBE single point with band energies (8 atoms, 200 k-points, bands at 99 k-points): 38 s on 4 vCPUs (Intel Xeon)"}], "GGAs with dispersion forces": [{"method": "BEEF-vdW", "program": "VASP 6.6.1", "values": {"formation energy": -0.271}, "volume_above_measured_percent": 9.8}, {"method": "optB86b-vdW", "program": "VASP 6.6.1", "values": {"formation energy": -0.214}, "volume_above_measured_percent": 4.1}, {"method": "optB88-vdW", "program": "VASP 6.6.1", "values": {"formation energy": -0.248}, "volume_above_measured_percent": 6.2}, {"method": "PBE+D3", "program": "our DFT code", "values": {"formation energy": -0.178}, "volume_above_measured_percent": 1.9, "vCPU_hours": 0.23, "longest_run": "Our DFT code, PBE+D3 single point with band energies (8 atoms, 200 k-points, bands at 99 k-points): 82 s on 4 vCPUs (Intel Xeon)"}, {"method": "rev-vdW-DF2", "program": "VASP 6.6.1", "values": {"formation energy": -0.224}, "volume_above_measured_percent": 4.5}, {"method": "revPBE+D3", "program": "our DFT code", "values": {"formation energy": -0.113}, "volume_above_measured_percent": 0.4, "vCPU_hours": 0.14, "longest_run": "Our DFT code, revPBE+D3 relaxation (8 atoms, 75 k-points, 5 steps): 35 s on 4 vCPUs (Intel Xeon)"}, {"method": "rVV10", "program": "VASP 6.6.1", "values": {"formation energy": -0.224}, "volume_above_measured_percent": 8.3}, {"method": "vdW-DF-cx", "program": "VASP 6.6.1", "values": {"formation energy": -0.189}, "volume_above_measured_percent": 2.2}, {"method": "vdW-DF2", "program": "VASP 6.6.1", "values": {"formation energy": -0.3}, "volume_above_measured_percent": 17.5}, {"method": "vdW-DF3-opt2", "program": "VASP 6.6.1", "values": {"formation energy": -0.219}, "volume_above_measured_percent": 3.9}], "meta-GGAs": [{"method": "LAK", "program": "VASP 6.6.1", "values": {"formation energy": -0.422}, "volume_above_measured_percent": 10.0}, {"method": "MS2", "program": "VASP 6.6.1", "values": {"formation energy": -0.232}, "volume_above_measured_percent": 0.8}, {"method": "revTPSS", "program": "VASP 6.6.1", "notes": ["In our tests this functional took one or more elements, which it isn't run on, to energies that seem too low by over 0.1 eV per atom. A compound could do the same."], "values": {"formation energy": -0.159}, "volume_above_measured_percent": 2.3}, {"method": "r²SCAN", "program": "our DFT code", "values": {"formation energy": -0.366, "cohesive energy": 3.07}, "volume_above_measured_percent": 3.3, "vCPU_hours": 0.26, "longest_run": "Our DFT code, r²SCAN relaxation (8 atoms, 75 k-points, 4 steps): 31 s on 16 vCPUs (Intel Xeon)"}, {"method": "r²SCAN", "program": "VASP 6.6.1", "values": {"formation energy": -0.37, "cohesive energy": 3.07}, "volume_above_measured_percent": 3.2}, {"method": "r²SCAN", "program": "ABINIT 10.8.3", "values": {"formation energy": -0.36}, "volume_above_measured_percent": 3.8}, {"method": "r²SCAN+D3", "program": "our DFT code", "values": {"formation energy": -0.329}, "volume_above_measured_percent": 1.5, "vCPU_hours": 0.17, "longest_run": "Our DFT code, r²SCAN+D3 relaxation (8 atoms, 75 k-points, 4 steps): 45 s on 4 vCPUs (Intel Xeon)"}, {"method": "r²SCAN+D4", "program": "our DFT code", "values": {"formation energy": -0.343}, "volume_above_measured_percent": 2.1, "vCPU_hours": 0.15, "longest_run": "Our DFT code, r²SCAN+D4 relaxation (8 atoms, 75 k-points, 4 steps): 34 s on 4 vCPUs (Intel Xeon)"}, {"method": "r²SCAN+rVV10", "program": "our DFT code", "values": {"formation energy": -0.333, "cohesive energy": 3.28}, "volume_above_measured_percent": 1.6, "vCPU_hours": 0.29, "longest_run": "Our DFT code, r²SCAN+rVV10 relaxation (8 atoms, 75 k-points, 4 steps): 72 s on 4 vCPUs (AMD EPYC)"}, {"method": "SCAN", "program": "VASP 6.6.1", "values": {"formation energy": -0.304}, "volume_above_measured_percent": 1.7}, {"method": "r²SCAN+rVV10, corrected for spin–orbit coupling", "program": "our DFT code", "structure_from": "r²SCAN+rVV10", "spin_orbit_shift_from": {"formation energy": "r²SCAN+rVV10+SOC in our DFT code"}, "values": {"formation energy": -0.326}, "vCPU_hours": 0.36, "longest_run": "Our DFT code, r²SCAN+rVV10+SOC single point with band energies (8 atoms, 75 k-points, with a search for the band edges over many further k-points): 57 s on 16 vCPUs (AMD EPYC)"}, {"method": "r²SCAN, corrected for spin–orbit coupling", "program": "our DFT code", "structure_from": "r²SCAN", "spin_orbit_shift_from": {"formation energy": "r²SCAN+SOC in our DFT code"}, "values": {"formation energy": -0.36}, "vCPU_hours": 0.88, "longest_run": "Our DFT code, r²SCAN+SOC single point with band energies (8 atoms, 75 k-points, with a search for the band edges over many further k-points): 2.4 min on 16 vCPUs (Intel Xeon)"}], "hybrid functionals": [{"method": "B3LYP", "program": "our DFT code", "values": {"formation energy": -0.467}, "volume_above_measured_percent": 10.3, "vCPU_hours": 3.3, "longest_run": "Our DFT code, B3LYP relaxation (8 atoms, 32 k-points, 5 steps): 3.5 min on 16 vCPUs (Intel Xeon)"}, {"method": "HSE06", "program": "our DFT code", "values": {"formation energy": -0.429}, "volume_above_measured_percent": 4.2, "vCPU_hours": 3.1, "longest_run": "Our DFT code, HSE06 relaxation (8 atoms, 32 k-points, 4 steps): 4.4 min on 16 vCPUs (Intel Xeon)"}, {"method": "HSE06+D3", "program": "our DFT code", "values": {"formation energy": -0.327}, "volume_above_measured_percent": -1.2, "vCPU_hours": 2.4, "longest_run": "Our DFT code, HSE06+D3 relaxation (8 atoms, 32 k-points, 5 steps): 2.1 min on 16 vCPUs (Intel Xeon)"}, {"method": "HSEsol", "program": "our DFT code", "values": {"formation energy": -0.401}, "volume_above_measured_percent": 0.3, "vCPU_hours": 2.6, "longest_run": "Our DFT code, HSEsol single point (8 atoms, 32 k-points, spin-polarised): 2.7 min on 16 vCPUs (Intel Xeon)"}, {"method": "PBE0", "program": "our DFT code", "values": {"formation energy": -0.446}, "volume_above_measured_percent": 4.0, "vCPU_hours": 3.4, "longest_run": "Our DFT code, PBE0 relaxation (8 atoms, 32 k-points, 4 steps): 2.9 min on 16 vCPUs (Intel Xeon)"}, {"method": "r²SCAN0", "program": "our DFT code", "values": {"formation energy": -0.513}, "volume_above_measured_percent": 2.6, "vCPU_hours": 4.5, "longest_run": "Our DFT code, r²SCAN0 relaxation (8 atoms, 32 k-points, 5 steps): 5.8 min on 16 vCPUs (Intel Xeon)"}, {"method": "r²SCANh", "program": "our DFT code", "values": {"formation energy": -0.427}, "volume_above_measured_percent": 3.0, "vCPU_hours": 2.7, "longest_run": "Our DFT code, r²SCANh single point (8 atoms, 32 k-points, spin-polarised): 2.4 min on 16 vCPUs (Intel Xeon)"}, {"method": "HSE06, corrected for spin–orbit coupling", "program": "our DFT code", "structure_from": "HSE06", "spin_orbit_shift_from": {"formation energy": "r²SCAN+SOC in our DFT code"}, "values": {"formation energy": -0.422}, "vCPU_hours": 8.3, "longest_run": "Our DFT code, HSE06+SOC single point (8 atoms, 75 k-points): 11 min on 16 vCPUs (AMD EPYC)"}]}, "without_a_value": [{"methods": ["r²SCAN-L in VASP"], "why": "Our set-up doesn't run it."}, {"methods": ["OFR2 in VASP"], "why": "Our set-up doesn't run it."}], "notes_on_the_results": {"notes_on_several_methods": [{"methods": ["PBE+D3", "revPBE+D3", "rVV10", "r²SCAN+D3", "r²SCAN+D4", "HSE06+D3"], "note": "Its formation energy is from fcc Cu (space group Fm-3m), fcc In (space group Fm-3m, not its usual form) and trigonal Te (space group P3_121)."}]}}